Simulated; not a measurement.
{"formula": "C23H27BrO4", "space_group": "P1", "property": "effective masses", "method": {"name": "r²SCAN+rVV10 without spin–orbit coupling or phonons, as the bare bands' conductivity masses, averaged over each edge's carriers at 300 K", "program": "The DFT code and BoltzTraP2 26.3.1"}, "notes": ["A carrier's mass is the harmonic mean over directions.", "The distance to the next band is the least at one k-point, among the states within 0.1 eV of the edge.", "A density-of-states mass gives the effective density of states at 300 K, and can lie under the conductivity mass where a band isn't parabolic.", "Values are capped at 50 mₑ. A heavier mass is only rough, and the interpolation's noise can make it far too light.", "Coordinates of k are in the reciprocal axes of the conventional cell.", "The remaining notes are on the crystal's structure and ground state.", "In a crystal of molecules, the gap in r²SCAN+rVV10 was typically 35 to 45% narrower than by G₀W₀ in our tests."], "structure": {"cell": {"a": 6.481, "b": 9.087, "c": 10.257, "alpha": 65.06, "beta": 73.6, "gamma": 69.78}, "sites": [["C", "1a", 0, 0, 0], ["C", "1a", -0.0103, 0.184, 0.9535], ["C", "1a", 0.0156, 0.8072, 0.8102], ["C", "1a", 0.0717, 0.6194, 0.136], ["C", "1a", 0.1068, 0.7141, 0.2164], ["C", "1a", 0.088, 0.9686, 0.2494], ["C", "1a", 0.129, 0.8947, 0.1333], ["C", "1a", 0.1806, 0.2192, 0.9397], ["C", "1a", 0.21, 0.9294, 0.9019], ["C", "1a", 0.2225, 0.7736, 0.8725], ["C", "1a", 0.2482, 0.61, 1.0042], ["C", "1a", 0.2629, 0.348, 0.528], ["C", "1a", 0.299, 0.4525, 0.5817], ["C", "1a", 0.3433, 0.9092, 0.0155], ["C", "1a", 0.3892, 0.0795, 0.9728], ["C", "1a", 0.419, 0.7562, 0.7505], ["C", "1a", 0.4204, 0.3028, 0.4182], ["C", "1a", 0.4935, 0.5072, 0.528], ["C", "1a", 0.5454, 0.6134, 0.5852], ["C", "1a", 0.6106, 0.3618, 0.3585], ["C", "1a", 0.6467, 0.4629, 0.4156], ["C", "1a", 0.7748, 0.3138, 0.9249], ["C", "1a", 0.8218, -0.0168, 0.6133], ["H", "1a", 0.0746, 0.4909, 0.2121], ["H", "1a", 0.1084, 0.0955, 0.2055], ["H", "1a", 0.1142, 0.3026, 0.5709], ["H", "1a", 0.2015, 0.8878, 0.3287], ["H", "1a", 0.2456, 0.5105, 0.9722], ["H", "1a", 0.2583, 0.6424, 0.2656], ["H", "1a", 0.1754, 0.491, 0.6652], ["H", "1a", 0.1871, 0.348, 0.9065], ["H", "1a", 0.2423, 1.0268, 0.796], ["H", "1a", 0.4135, 0.577, 0.0325], ["H", "1a", 0.415, 0.8754, 0.6593], ["H", "1a", 0.4532, 0.0816, 0.0602], ["H", "1a", 0.4938, 0.8055, 0.0369], ["H", "1a", 0.522, 0.0985, 0.8778], ["H", "1a", 0.5779, 0.7097, 0.7896], ["H", "1a", 0.6458, 0.291, 1.0214], ["H", "1a", 0.7293, 0.3272, 0.2712], ["H", "1a", 0.6584, 0.0252, 0.6729], ["H", "1a", 0.7946, 0.5088, 0.374], ["H", "1a", 0.7937, 0.4397, 0.8934], ["H", "1a", 0.7109, 0.3098, 0.8384], ["H", "1a", 0.8292, 0.8715, 0.5952], ["H", "1a", 0.8545, 0.0833, 0.5109], ["H", "1a", 0.8404, -0.0209, 0.0068], ["H", "1a", 0.9064, 0.6735, 0.1039], ["H", "1a", 0.9185, 0.9717, 0.3091], ["H", "1a", 0.9699, 0.7159, 0.3076], ["O", "1a", 0.3938, 0.6389, 0.6985], ["O", "1a", 0.7064, 0.6709, 0.5363], ["O", "1a", 0.8903, 0.7176, 0.8548], ["O", "1a", 0.9938, 0.9492, 0.6928], ["Br", "1a", 0.3747, 0.1547, 0.3491]], "relaxed_in": "r²SCAN+rVV10", "starting_structure": "a measured one from the Crystallography Open Database"}, "values": {"electron_mass_mₑ": 8.5, "electron_masses_by_direction_mₑ": {"along a": 2.9, "at 23° from b": "over 50", "at 10° from the normal to the ab plane": "over 50"}, "electron_density_of_states_mass_mₑ": 11, "effective_density_of_conduction_states_at_300_K_per_cm3": 8.6e+20, "conduction_bottom_at": "zone-boundary point k = (0.5, 0.5, 0)", "distance_to_the_next_conduction_band_eV": 0.74, "hole_mass_mₑ": 11, "hole_masses_by_direction_mₑ": {"along a": 4.4, "at 20° from b": 23, "normal to the ab plane": "over 50"}, "hole_density_of_states_mass_mₑ": 8.3, "effective_density_of_valence_states_at_300_K_per_cm3": 6e+20, "valence_top_at": "zone-boundary point k = (0.5, 0, 0.5)", "distance_to_the_next_valence_band_eV": 0.93}, "ground_state": {"method": "r²SCAN+rVV10", "program": "dft", "energy_above_hull_meV_per_atom": 181, "magnetic_order": "none"}, "notes_on_the_results": {"notes": ["The conduction band comes within 0.02 eV of its bottom at the zone-boundary point k = (0.5, 0, 0.5) too.", "Electrons, whose edge lies at the zone-boundary point k = (0.5, 0.5, 0): 2.85 mₑ along a, 330 at 23° from b and 1600 at 10° from the normal to the ab plane, with a harmonic mean of 8.47. Their band comes within 0.02 eV of that edge at the zone-boundary point k = (0.5, 0, 0.5), where the gap counts as direct. Their density-of-states mass, with all bands and valleys, is 10.5 mₑ. At the edge's own wavevector, the next band lies 0.79 eV higher. Among the states within 0.1 eV of the edge, that vertical distance falls to about 0.74 eV.", "Holes, whose edge lies at the zone-boundary point k = (0.5, 0, 0.5): 4.36 mₑ along a, 22.6 at 20° from b and 420 normal to the ab plane, with a harmonic mean of 10.9. Their density-of-states mass, with all bands and valleys, is 8.28 mₑ. At the edge's own wavevector, the next band lies 0.96 eV lower. Among the states within 0.1 eV of the edge, that vertical distance falls to about 0.93 eV.", "The remaining notes are on the crystal's structure and ground state.", "Its volume ends 7% smaller than in the measured structure from which it began. The calculation leaves out thermal and zero-point expansion."], "on_the_method": {"known_error": "We have no test on crystals of molecules or on bands as narrow as its electrons' and holes', whose masses depend strongly on the functional, and whose real carriers often hop as small polarons."}}, "run_times": {"this_property": ["r²SCAN+rVV10 single point with band energies, 4 runs (55 atoms, 24 k-points): from 16 s (bands at 61 k-points) to 90 s (bands at 320 k-points) on 16 vCPUs, summing to 3.5 min.", "BoltzTraP2, band interpolation and Boltzmann transport (55 atoms, 2 bands, 180 irreducible k-points): 4 s on 4 vCPUs (Intel Xeon).", "Together these used 56 vCPU-minutes."]}}